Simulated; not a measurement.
{"series": "On LaF₃(0001), a reagent hands one CH₃ to one La atom, and leaves with one of the surface's halogen atoms", "what_changes": "the reagent", "about": "These values are gathered from the members' own records, and the series may have further members that aren't given here. A pair of members is compared in the methods that have both. The methods disagree on it if two put it in opposite orders, each by more than any stated margin, and it's otherwise too close to tell if one is within that margin. Signs are counted likewise. A percentage is null where the mean size is within the margin. Agreement between methods doesn't show that they're right.", "quantities": [{"quantity": "the barrier from the lowest earlier minimum on the surface to the saddle, in eV", "methods_and_checks": ["A model of a step in thermal atomic layer etching. Materials and reagents are varied systematically, so this pair needn't be a known or workable etch. A star marks what is bound to the surface. Each gas is the one written molecule, though some would condense or form dimers, as those of Al and Ga do strongly. Plane-wave PAW DFT on slabs in the DFT code, with no zero-point terms. A learned potential proposed the structures, r²SCAN+rVV10 converged them, and any other method is a single point on those. This sort missed our check against the temperatures at which chlorosilanes begin to exchange Cl for F on fluoride powders, which tests only an order. Over 14 cases, the path's highest point over the free reagent in r²SCAN+rVV10 put 16 of 22 like pairs (73%) in the measured order, where the mark was 75% and chance gives 50%. No other reagent or sort of surface was tested. Si(CH₃)₄, which doesn't react, lay above SiCl₄ on 5 of the 5 fluorides that have both values, where the mark was 5 of 6. No single step's measured barrier was found. RPBE has no dispersion term, so can put a state that dispersion binds, as it does a large adsorbed molecule, far too high. The methods' agreement is therefore also counted without it. A search with twice the effort and another seed led DFT to a highest saddle or a product over 0.1 eV lower in 8 of 28 repeated cases (by up to 1.19 eV), and to another sort of outcome in 3. On bare oxides alone, it found a lower one in 4 of 7. "], "members": [{"member": "Al(CH₃)₃", "note": "F* + Al(CH₃)₃ → CH₃* + AlF(CH₃)₂. Al goes to a bridging F that isn't bonded to that La atom. The Al–F bond is already made at the path's start, and its forming may have a barrier. In r²SCAN+rVV10 this path's own products lie 0.8 eV above the saddle. Once the gas had left, the ligand moved to another atom.", "r²SCAN+rVV10": 1.63, "HSE06-D3(BJ)": 1.64, "rev-vdW-DF2": 1.54, "RPBE": 1.5, "ωB97M-V": 1.65}, {"member": "AlCl(CH₃)₂", "note": "F* + AlCl(CH₃)₂ → CH₃* + AlFCl(CH₃). Al goes to a bridging F of the same La atom. The Al–F bond is already made at the path's start, and its forming may have a barrier. In r²SCAN+rVV10 this path's own products lie 0.8 eV above the saddle. In r²SCAN+rVV10 another proposed path, which wasn't followed, has a saddle 1.8 eV lower. Its own record lists a doubt.", "r²SCAN+rVV10": 2.21, "HSE06-D3(BJ)": 2.25, "rev-vdW-DF2": 2.19, "RPBE": 2.29, "ωB97M-V": 2.26}, {"member": "B(CH₃)₃", "note": "F* + B(CH₃)₃ → CH₃* + BF(CH₃)₂. B goes to a bridging F of the same La atom. The B–F bond is already made at the path's start, so its saddle is only a later part's, and an earlier one may lie higher. In r²SCAN+rVV10 this path's own products lie 0.2 eV above the saddle. No path was converged up to one of its minima, so a higher saddle may lie there. Its own record lists a doubt. It counts from the gas bound at another site.", "r²SCAN+rVV10": 1.98, "HSE06-D3(BJ)": 1.97, "rev-vdW-DF2": 1.93, "RPBE": 1.76, "ωB97M-V": 2.01}, {"member": "Ga(CH₃)₃", "note": "F* + Ga(CH₃)₃ → CH₃* + GaF(CH₃)₂. Ga goes to a bridging F that isn't bonded to that La atom. The Ga–F bond is already made at the path's start, and its forming may have a barrier. In r²SCAN+rVV10 this path's own products lie 1.0 eV above the saddle. Once the gas had left, the ligand moved to another atom.", "r²SCAN+rVV10": 1.74, "HSE06-D3(BJ)": 1.79, "rev-vdW-DF2": 1.66, "RPBE": 1.64, "ωB97M-V": 1.81}, {"member": "In(CH₃)₃", "note": "F* + In(CH₃)₃ → CH₃* + InF(CH₃)₂. In goes to a bridging F of the same La atom. The path rises with no saddle."}, {"member": "Si(CH₃)₄", "note": "F* + Si(CH₃)₄ → CH₃* + SiF(CH₃)₃. Si goes to a bridging F of the same La atom. Its own record lists a doubt.", "r²SCAN+rVV10": 2.11, "HSE06-D3(BJ)": 2.13, "rev-vdW-DF2": 2.13, "RPBE": 2.39, "ωB97M-V": 2.13}, {"member": "Zn(CH₃)₂", "note": "F* + Zn(CH₃)₂ → CH₃* + ZnF(CH₃). Zn goes to a bridging F that isn't bonded to that La atom. In r²SCAN+rVV10 this path's own products lie 0.7 eV above the saddle. Once the gas had left, the ligand moved to another atom.", "r²SCAN+rVV10": 1.96, "HSE06-D3(BJ)": 1.93, "rev-vdW-DF2": 1.86, "RPBE": 1.57, "ωB97M-V": 2.03}], "agreement": {"margin": 0.03, "all methods but RPBE": {"on_each_member's_sign": {"agree": 6, "disagree": 0}, "on_each_pair's_order": {"agree": 14, "disagree": 0, "too_close_to_tell": 1}}, "all methods": {"on_each_member's_sign": {"agree": 6, "disagree": 0}, "on_each_pair's_order": {"agree": 12, "disagree": 2, "too_close_to_tell": 1}}, "HSE06-D3(BJ) against r²SCAN+rVV10": {"on_each_member's_sign": {"agree": 6, "disagree": 0}, "on_each_pair's_order": {"agree": 14, "disagree": 0, "too_close_to_tell": 1}, "mean_difference": 0.0133, "mean_absolute_difference_as_percent_of_the_mean_size": 1.4, "mean_absolute_difference_in_changes_between_members_as_percent_of_their_mean_size": 13.9}, "rev-vdW-DF2 against r²SCAN+rVV10": {"on_each_member's_sign": {"agree": 6, "disagree": 0}, "on_each_pair's_order": {"agree": 14, "disagree": 0, "too_close_to_tell": 1}, "mean_difference": -0.0533, "mean_absolute_difference_as_percent_of_the_mean_size": 3.1, "mean_absolute_difference_in_changes_between_members_as_percent_of_their_mean_size": 20.8}, "ωB97M-V against r²SCAN+rVV10": {"on_each_member's_sign": {"agree": 6, "disagree": 0}, "on_each_pair's_order": {"agree": 14, "disagree": 0, "too_close_to_tell": 1}, "mean_difference": 0.0433, "mean_absolute_difference_as_percent_of_the_mean_size": 2.2, "mean_absolute_difference_in_changes_between_members_as_percent_of_their_mean_size": 10.4}, "RPBE against r²SCAN+rVV10": {"on_each_member's_sign": {"agree": 6, "disagree": 0}, "on_each_pair's_order": {"agree": 12, "disagree": 2, "too_close_to_tell": 1}, "mean_difference": -0.08, "mean_absolute_difference_as_percent_of_the_mean_size": 10.3, "mean_absolute_difference_in_changes_between_members_as_percent_of_their_mean_size": 106.2}}}, {"quantity": "the largest rise on the whole way from the reactants to the products, any desorption included, in eV", "methods_and_checks": ["A model of a step in thermal atomic layer etching. Materials and reagents are varied systematically, so this pair needn't be a known or workable etch. A star marks what is bound to the surface. Each gas is the one written molecule, though some would condense or form dimers, as those of Al and Ga do strongly. Plane-wave PAW DFT on slabs in the DFT code, with no zero-point terms. A learned potential proposed the structures, r²SCAN+rVV10 converged them, and any other method is a single point on those. This sort missed our check against the temperatures at which chlorosilanes begin to exchange Cl for F on fluoride powders, which tests only an order. Over 14 cases, the path's highest point over the free reagent in r²SCAN+rVV10 put 16 of 22 like pairs (73%) in the measured order, where the mark was 75% and chance gives 50%. No other reagent or sort of surface was tested. Si(CH₃)₄, which doesn't react, lay above SiCl₄ on 5 of the 5 fluorides that have both values, where the mark was 5 of 6. No single step's measured barrier was found. RPBE has no dispersion term, so can put a state that dispersion binds, as it does a large adsorbed molecule, far too high. The methods' agreement is therefore also counted without it. A search with twice the effort and another seed led DFT to a highest saddle or a product over 0.1 eV lower in 8 of 28 repeated cases (by up to 1.19 eV), and to another sort of outcome in 3. On bare oxides alone, it found a lower one in 4 of 7. "], "members": [{"member": "Al(CH₃)₃", "note": "F* + Al(CH₃)₃ → CH₃* + AlF(CH₃)₂. Al goes to a bridging F that isn't bonded to that La atom. The Al–F bond is already made at the path's start, and its forming may have a barrier. In r²SCAN+rVV10 this path's own products lie 0.8 eV above the saddle. Once the gas had left, the ligand moved to another atom.", "r²SCAN+rVV10": 2.43, "HSE06-D3(BJ)": 2.44, "rev-vdW-DF2": 2.09, "RPBE": 1.5, "ωB97M-V": 2.41}, {"member": "AlCl(CH₃)₂", "note": "F* + AlCl(CH₃)₂ → CH₃* + AlFCl(CH₃). Al goes to a bridging F of the same La atom. The Al–F bond is already made at the path's start, and its forming may have a barrier. In r²SCAN+rVV10 this path's own products lie 0.8 eV above the saddle. In r²SCAN+rVV10 another proposed path, which wasn't followed, has a saddle 1.8 eV lower. Its own record lists a doubt.", "r²SCAN+rVV10": 2.97, "HSE06-D3(BJ)": 3.03, "rev-vdW-DF2": 2.66, "RPBE": 2.29, "ωB97M-V": 2.96}, {"member": "B(CH₃)₃", "note": "F* + B(CH₃)₃ → CH₃* + BF(CH₃)₂. B goes to a bridging F of the same La atom. The B–F bond is already made at the path's start, so its saddle is only a later part's, and an earlier one may lie higher. In r²SCAN+rVV10 this path's own products lie 0.2 eV above the saddle. No path was converged up to one of its minima, so a higher saddle may lie there. Its own record lists a doubt. It counts from the gas bound at another site.", "r²SCAN+rVV10": 2.14, "HSE06-D3(BJ)": 2.11, "rev-vdW-DF2": 1.94, "RPBE": 2.23, "ωB97M-V": 2.16}, {"member": "Ga(CH₃)₃", "note": "F* + Ga(CH₃)₃ → CH₃* + GaF(CH₃)₂. Ga goes to a bridging F that isn't bonded to that La atom. The Ga–F bond is already made at the path's start, and its forming may have a barrier. In r²SCAN+rVV10 this path's own products lie 1.0 eV above the saddle. Once the gas had left, the ligand moved to another atom.", "r²SCAN+rVV10": 2.71, "HSE06-D3(BJ)": 2.7, "rev-vdW-DF2": 2.38, "RPBE": 1.86, "ωB97M-V": 2.73}, {"member": "In(CH₃)₃", "note": "F* + In(CH₃)₃ → CH₃* + InF(CH₃)₂. In goes to a bridging F of the same La atom. The path was followed only to where the leaving halogen is still bonded to the surface, so a saddle may follow, and the rise may be larger. No saddle was found on its path. Its own record lists a doubt.", "r²SCAN+rVV10": 2.73, "HSE06-D3(BJ)": 2.79, "rev-vdW-DF2": 2.4, "RPBE": 1.74, "ωB97M-V": 2.79}, {"member": "Si(CH₃)₄", "note": "F* + Si(CH₃)₄ → CH₃* + SiF(CH₃)₃. Si goes to a bridging F of the same La atom. A rearrangement probably hides the desorption's cost, so it may be far too low. Its own record lists a doubt.", "r²SCAN+rVV10": 2.11, "HSE06-D3(BJ)": 2.13, "rev-vdW-DF2": 2.13, "RPBE": 2.98, "ωB97M-V": 2.13}, {"member": "Zn(CH₃)₂", "note": "F* + Zn(CH₃)₂ → CH₃* + ZnF(CH₃). Zn goes to a bridging F that isn't bonded to that La atom. In r²SCAN+rVV10 this path's own products lie 0.7 eV above the saddle. Once the gas had left, the ligand moved to another atom.", "r²SCAN+rVV10": 2.63, "HSE06-D3(BJ)": 2.55, "rev-vdW-DF2": 2.29, "RPBE": 2.01, "ωB97M-V": 2.62}], "agreement": {"margin": 0.03, "all methods but RPBE": {"on_each_member's_sign": {"agree": 7, "disagree": 0}, "on_each_pair's_order": {"agree": 18, "disagree": 1, "too_close_to_tell": 2}}, "all methods": {"on_each_member's_sign": {"agree": 7, "disagree": 0}, "on_each_pair's_order": {"agree": 8, "disagree": 12, "too_close_to_tell": 1}}, "HSE06-D3(BJ) against r²SCAN+rVV10": {"on_each_member's_sign": {"agree": 7, "disagree": 0}, "on_each_pair's_order": {"agree": 19, "disagree": 0, "too_close_to_tell": 2}, "mean_difference": 0.00429, "mean_absolute_difference_as_percent_of_the_mean_size": 1.5, "mean_absolute_difference_in_changes_between_members_as_percent_of_their_mean_size": 15.6}, "rev-vdW-DF2 against r²SCAN+rVV10": {"on_each_member's_sign": {"agree": 7, "disagree": 0}, "on_each_pair's_order": {"agree": 18, "disagree": 1, "too_close_to_tell": 2}, "mean_difference": -0.261, "mean_absolute_difference_as_percent_of_the_mean_size": 10.6, "mean_absolute_difference_in_changes_between_members_as_percent_of_their_mean_size": 34.2}, "ωB97M-V against r²SCAN+rVV10": {"on_each_member's_sign": {"agree": 7, "disagree": 0}, "on_each_pair's_order": {"agree": 19, "disagree": 0, "too_close_to_tell": 2}, "mean_difference": 0.0114, "mean_absolute_difference_as_percent_of_the_mean_size": 0.9, "mean_absolute_difference_in_changes_between_members_as_percent_of_their_mean_size": 8.2}, "RPBE against r²SCAN+rVV10": {"on_each_member's_sign": {"agree": 7, "disagree": 0}, "on_each_pair's_order": {"agree": 8, "disagree": 11, "too_close_to_tell": 2}, "mean_difference": -0.444, "mean_absolute_difference_as_percent_of_the_mean_size": 28.4, "mean_absolute_difference_in_changes_between_members_as_percent_of_their_mean_size": 194.3}}}, {"quantity": "the saddle's energy from the gas, in eV", "methods_and_checks": ["A model of a step in thermal atomic layer etching. Materials and reagents are varied systematically, so this pair needn't be a known or workable etch. A star marks what is bound to the surface. Each gas is the one written molecule, though some would condense or form dimers, as those of Al and Ga do strongly. Plane-wave PAW DFT on slabs in the DFT code, with no zero-point terms. A learned potential proposed the structures, r²SCAN+rVV10 converged them, and any other method is a single point on those. This sort missed our check against the temperatures at which chlorosilanes begin to exchange Cl for F on fluoride powders, which tests only an order. Over 14 cases, the path's highest point over the free reagent in r²SCAN+rVV10 put 16 of 22 like pairs (73%) in the measured order, where the mark was 75% and chance gives 50%. No other reagent or sort of surface was tested. Si(CH₃)₄, which doesn't react, lay above SiCl₄ on 5 of the 5 fluorides that have both values, where the mark was 5 of 6. No single step's measured barrier was found. RPBE has no dispersion term, so can put a state that dispersion binds, as it does a large adsorbed molecule, far too high. The methods' agreement is therefore also counted without it. A search with twice the effort and another seed led DFT to a highest saddle or a product over 0.1 eV lower in 8 of 28 repeated cases (by up to 1.19 eV), and to another sort of outcome in 3. On bare oxides alone, it found a lower one in 4 of 7. "], "members": [{"member": "Al(CH₃)₃", "note": "F* + Al(CH₃)₃ → CH₃* + AlF(CH₃)₂. Al goes to a bridging F that isn't bonded to that La atom. The Al–F bond is already made at the path's start, and its forming may have a barrier. In r²SCAN+rVV10 this path's own products lie 0.8 eV above the saddle. Once the gas had left, the ligand moved to another atom.", "r²SCAN+rVV10": 0.07, "HSE06-D3(BJ)": 0.04, "rev-vdW-DF2": 0.31, "RPBE": 1.31, "ωB97M-V": 0.1}, {"member": "AlCl(CH₃)₂", "note": "F* + AlCl(CH₃)₂ → CH₃* + AlFCl(CH₃). Al goes to a bridging F of the same La atom. The Al–F bond is already made at the path's start, and its forming may have a barrier. In r²SCAN+rVV10 this path's own products lie 0.8 eV above the saddle. In r²SCAN+rVV10 another proposed path, which wasn't followed, has a saddle 1.8 eV lower. Its own record lists a doubt.", "r²SCAN+rVV10": 0.27, "HSE06-D3(BJ)": 0.24, "rev-vdW-DF2": 0.56, "RPBE": 1.63, "ωB97M-V": 0.34}, {"member": "B(CH₃)₃", "note": "F* + B(CH₃)₃ → CH₃* + BF(CH₃)₂. B goes to a bridging F of the same La atom. The B–F bond is already made at the path's start, so its saddle is only a later part's, and an earlier one may lie higher. In r²SCAN+rVV10 this path's own products lie 0.2 eV above the saddle. No path was converged up to one of its minima, so a higher saddle may lie there. Its own record lists a doubt.", "r²SCAN+rVV10": 1.25, "HSE06-D3(BJ)": 1.21, "rev-vdW-DF2": 1.38, "RPBE": 2.23, "ωB97M-V": 1.24}, {"member": "Ga(CH₃)₃", "note": "F* + Ga(CH₃)₃ → CH₃* + GaF(CH₃)₂. Ga goes to a bridging F that isn't bonded to that La atom. The Ga–F bond is already made at the path's start, and its forming may have a barrier. In r²SCAN+rVV10 this path's own products lie 1.0 eV above the saddle. Once the gas had left, the ligand moved to another atom.", "r²SCAN+rVV10": 0.66, "HSE06-D3(BJ)": 0.69, "rev-vdW-DF2": 0.88, "RPBE": 1.86, "ωB97M-V": 0.74}, {"member": "In(CH₃)₃", "note": "F* + In(CH₃)₃ → CH₃* + InF(CH₃)₂. In goes to a bridging F of the same La atom. The path rises with no saddle."}, {"member": "Si(CH₃)₄", "note": "F* + Si(CH₃)₄ → CH₃* + SiF(CH₃)₃. Si goes to a bridging F of the same La atom. Its own record lists a doubt.", "r²SCAN+rVV10": 1.58, "HSE06-D3(BJ)": 1.53, "rev-vdW-DF2": 1.76, "RPBE": 2.98, "ωB97M-V": 1.58}, {"member": "Zn(CH₃)₂", "note": "F* + Zn(CH₃)₂ → CH₃* + ZnF(CH₃). Zn goes to a bridging F that isn't bonded to that La atom. In r²SCAN+rVV10 this path's own products lie 0.7 eV above the saddle. Once the gas had left, the ligand moved to another atom.", "r²SCAN+rVV10": 1.19, "HSE06-D3(BJ)": 1.19, "rev-vdW-DF2": 1.4, "RPBE": 2.01, "ωB97M-V": 1.29}], "agreement": {"margin": 0.03, "all methods but RPBE": {"on_each_member's_sign": {"agree": 6, "disagree": 0}, "on_each_pair's_order": {"agree": 14, "disagree": 1}}, "all methods": {"on_each_member's_sign": {"agree": 6, "disagree": 0}, "on_each_pair's_order": {"agree": 14, "disagree": 1}}, "HSE06-D3(BJ) against r²SCAN+rVV10": {"on_each_member's_sign": {"agree": 6, "disagree": 0}, "on_each_pair's_order": {"agree": 14, "disagree": 0, "too_close_to_tell": 1}, "mean_difference": -0.02, "mean_absolute_difference_as_percent_of_the_mean_size": 3.6, "mean_absolute_difference_in_changes_between_members_as_percent_of_their_mean_size": 4.7}, "rev-vdW-DF2 against r²SCAN+rVV10": {"on_each_member's_sign": {"agree": 6, "disagree": 0}, "on_each_pair's_order": {"agree": 14, "disagree": 0, "too_close_to_tell": 1}, "mean_difference": 0.212, "mean_absolute_difference_as_percent_of_the_mean_size": 25.3, "mean_absolute_difference_in_changes_between_members_as_percent_of_their_mean_size": 9.0}, "ωB97M-V against r²SCAN+rVV10": {"on_each_member's_sign": {"agree": 6, "disagree": 0}, "on_each_pair's_order": {"agree": 14, "disagree": 1}, "mean_difference": 0.045, "mean_absolute_difference_as_percent_of_the_mean_size": 5.8, "mean_absolute_difference_in_changes_between_members_as_percent_of_their_mean_size": 7.5}, "RPBE against r²SCAN+rVV10": {"on_each_member's_sign": {"agree": 6, "disagree": 0}, "on_each_pair's_order": {"agree": 15, "disagree": 0}, "mean_difference": 1.17, "mean_absolute_difference_as_percent_of_the_mean_size": 139.4, "mean_absolute_difference_in_changes_between_members_as_percent_of_their_mean_size": 37.0}}}, {"quantity": "the adsorption energy, in eV", "methods_and_checks": ["A model of a step in thermal atomic layer etching. Materials and reagents are varied systematically, so this pair needn't be a known or workable etch. A star marks what is bound to the surface. Each gas is the one written molecule, though some would condense or form dimers, as those of Al and Ga do strongly. Plane-wave PAW DFT on slabs in the DFT code, with no zero-point terms. A learned potential proposed the structures, r²SCAN+rVV10 converged them, and any other method is a single point on those. This sort missed our check against the temperatures at which chlorosilanes begin to exchange Cl for F on fluoride powders, which tests only an order. Over 14 cases, the path's highest point over the free reagent in r²SCAN+rVV10 put 16 of 22 like pairs (73%) in the measured order, where the mark was 75% and chance gives 50%. No other reagent or sort of surface was tested. Si(CH₃)₄, which doesn't react, lay above SiCl₄ on 5 of the 5 fluorides that have both values, where the mark was 5 of 6. No single step's measured barrier was found. RPBE has no dispersion term, so can put a state that dispersion binds, as it does a large adsorbed molecule, far too high. The methods' agreement is therefore also counted without it. A search with twice the effort and another seed led DFT to a highest saddle or a product over 0.1 eV lower in 8 of 28 repeated cases (by up to 1.19 eV), and to another sort of outcome in 3. On bare oxides alone, it found a lower one in 4 of 7. "], "members": [{"member": "Al(CH₃)₃", "note": "F* + Al(CH₃)₃ → CH₃* + AlF(CH₃)₂. The gas is bound as an adduct, by its Al to the surface's F. Once the gas had left, the ligand moved to another atom.", "r²SCAN+rVV10": -1.56, "HSE06-D3(BJ)": -1.6, "rev-vdW-DF2": -1.24, "RPBE": -0.2, "ωB97M-V": -1.55}, {"member": "AlCl(CH₃)₂", "note": "F* + AlCl(CH₃)₂ → CH₃* + AlFCl(CH₃). The gas is bound as an adduct, by its Al to the surface's F. Its own record lists a doubt.", "r²SCAN+rVV10": -1.94, "HSE06-D3(BJ)": -2.01, "rev-vdW-DF2": -1.62, "RPBE": -0.65, "ωB97M-V": -1.93}, {"member": "B(CH₃)₃", "note": "F* + B(CH₃)₃ → CH₃* + BF(CH₃)₂. The gas is bound as an adduct, by its B to the surface's F. Its own record lists a doubt.", "r²SCAN+rVV10": -0.73, "HSE06-D3(BJ)": -0.76, "rev-vdW-DF2": -0.55, "RPBE": 0.47, "ωB97M-V": -0.77}, {"member": "Ga(CH₃)₃", "note": "F* + Ga(CH₃)₃ → CH₃* + GaF(CH₃)₂. The gas is bound as an adduct, by its Ga to the surface's F. Once the gas had left, the ligand moved to another atom.", "r²SCAN+rVV10": -1.08, "HSE06-D3(BJ)": -1.1, "rev-vdW-DF2": -0.78, "RPBE": 0.22, "ωB97M-V": -1.07}, {"member": "In(CH₃)₃", "note": "F* + In(CH₃)₃ → CH₃* + InF(CH₃)₂. The gas is bound as an adduct, by its In to the surface's F. Its own record lists a doubt.", "r²SCAN+rVV10": -1.07, "HSE06-D3(BJ)": -1.13, "rev-vdW-DF2": -0.79, "RPBE": 0.19, "ωB97M-V": -1.07}, {"member": "Si(CH₃)₄", "note": "F* + Si(CH₃)₄ → CH₃* + SiF(CH₃)₃. Its own record lists a doubt.", "r²SCAN+rVV10": -0.53, "HSE06-D3(BJ)": -0.6, "rev-vdW-DF2": -0.37, "RPBE": 0.59, "ωB97M-V": -0.55}, {"member": "Zn(CH₃)₂", "note": "F* + Zn(CH₃)₂ → CH₃* + ZnF(CH₃). Once the gas had left, the ligand moved to another atom.", "r²SCAN+rVV10": -0.77, "HSE06-D3(BJ)": -0.74, "rev-vdW-DF2": -0.46, "RPBE": 0.45, "ωB97M-V": -0.74}], "agreement": {"margin": 0.03, "all methods but RPBE": {"on_each_member's_sign": {"agree": 7, "disagree": 0}, "on_each_pair's_order": {"agree": 19, "disagree": 1, "too_close_to_tell": 1}}, "all methods": {"on_each_member's_sign": {"agree": 2, "disagree": 5}, "on_each_pair's_order": {"agree": 19, "disagree": 1, "too_close_to_tell": 1}}, "HSE06-D3(BJ) against r²SCAN+rVV10": {"on_each_member's_sign": {"agree": 7, "disagree": 0}, "on_each_pair's_order": {"agree": 19, "disagree": 0, "too_close_to_tell": 2}, "mean_difference": -0.0371, "mean_absolute_difference_as_percent_of_the_mean_size": 4.2, "mean_absolute_difference_in_changes_between_members_as_percent_of_their_mean_size": 6.9}, "rev-vdW-DF2 against r²SCAN+rVV10": {"on_each_member's_sign": {"agree": 7, "disagree": 0}, "on_each_pair's_order": {"agree": 19, "disagree": 1, "too_close_to_tell": 1}, "mean_difference": 0.267, "mean_absolute_difference_as_percent_of_the_mean_size": 24.3, "mean_absolute_difference_in_changes_between_members_as_percent_of_their_mean_size": 12.7}, "ωB97M-V against r²SCAN+rVV10": {"on_each_member's_sign": {"agree": 7, "disagree": 0}, "on_each_pair's_order": {"agree": 19, "disagree": 0, "too_close_to_tell": 2}, "mean_difference": 0.0, "mean_absolute_difference_as_percent_of_the_mean_size": 1.6, "mean_absolute_difference_in_changes_between_members_as_percent_of_their_mean_size": 4.5}, "RPBE against r²SCAN+rVV10": {"on_each_member's_sign": {"agree": 2, "disagree": 5}, "on_each_pair's_order": {"agree": 19, "disagree": 0, "too_close_to_tell": 2}, "mean_difference": 1.25, "mean_absolute_difference_as_percent_of_the_mean_size": 113.9, "mean_absolute_difference_in_changes_between_members_as_percent_of_their_mean_size": 16.0}}}, {"quantity": "the reaction energy, in eV", "methods_and_checks": ["A model of a step in thermal atomic layer etching. Materials and reagents are varied systematically, so this pair needn't be a known or workable etch. A star marks what is bound to the surface. Each gas is the one written molecule, though some would condense or form dimers, as those of Al and Ga do strongly. Plane-wave PAW DFT on slabs in the DFT code, with no zero-point terms. A learned potential proposed the structures, r²SCAN+rVV10 converged them, and any other method is a single point on those. This sort missed our check against the temperatures at which chlorosilanes begin to exchange Cl for F on fluoride powders, which tests only an order. Over 14 cases, the path's highest point over the free reagent in r²SCAN+rVV10 put 16 of 22 like pairs (73%) in the measured order, where the mark was 75% and chance gives 50%. No other reagent or sort of surface was tested. Si(CH₃)₄, which doesn't react, lay above SiCl₄ on 5 of the 5 fluorides that have both values, where the mark was 5 of 6. No single step's measured barrier was found. RPBE has no dispersion term, so can put a state that dispersion binds, as it does a large adsorbed molecule, far too high. The methods' agreement is therefore also counted without it. A search with twice the effort and another seed led DFT to a highest saddle or a product over 0.1 eV lower in 8 of 28 repeated cases (by up to 1.19 eV), and to another sort of outcome in 3. On bare oxides alone, it found a lower one in 4 of 7. "], "members": [{"member": "Al(CH₃)₃", "note": "F* + Al(CH₃)₃ → CH₃* + AlF(CH₃)₂. Once the gas had left, the ligand moved to another atom.", "r²SCAN+rVV10": 0.87, "HSE06-D3(BJ)": 0.84, "rev-vdW-DF2": 0.86, "RPBE": 1.03, "ωB97M-V": 0.87}, {"member": "AlCl(CH₃)₂", "note": "F* + AlCl(CH₃)₂ → CH₃* + AlFCl(CH₃). Its own record lists a doubt.", "r²SCAN+rVV10": 1.04, "HSE06-D3(BJ)": 1.02, "rev-vdW-DF2": 1.03, "RPBE": 1.2, "ωB97M-V": 1.04}, {"member": "B(CH₃)₃", "note": "F* + B(CH₃)₃ → CH₃* + BF(CH₃)₂. Its own record lists a doubt.", "r²SCAN+rVV10": 1.41, "HSE06-D3(BJ)": 1.35, "rev-vdW-DF2": 1.39, "RPBE": 1.52, "ωB97M-V": 1.39}, {"member": "Ga(CH₃)₃", "note": "F* + Ga(CH₃)₃ → CH₃* + GaF(CH₃)₂. Once the gas had left, the ligand moved to another atom.", "r²SCAN+rVV10": 1.63, "HSE06-D3(BJ)": 1.6, "rev-vdW-DF2": 1.6, "RPBE": 1.73, "ωB97M-V": 1.66}, {"member": "In(CH₃)₃", "note": "F* + In(CH₃)₃ → CH₃* + InF(CH₃)₂. Its own record lists a doubt.", "r²SCAN+rVV10": 1.66, "HSE06-D3(BJ)": 1.66, "rev-vdW-DF2": 1.62, "RPBE": 1.74, "ωB97M-V": 1.73}, {"member": "Si(CH₃)₄", "note": "F* + Si(CH₃)₄ → CH₃* + SiF(CH₃)₃. Its own record lists a doubt.", "r²SCAN+rVV10": 1.35, "HSE06-D3(BJ)": 1.33, "rev-vdW-DF2": 1.38, "RPBE": 1.51, "ωB97M-V": 1.35}, {"member": "Zn(CH₃)₂", "note": "F* + Zn(CH₃)₂ → CH₃* + ZnF(CH₃). Once the gas had left, the ligand moved to another atom.", "r²SCAN+rVV10": 1.86, "HSE06-D3(BJ)": 1.81, "rev-vdW-DF2": 1.83, "RPBE": 1.96, "ωB97M-V": 1.87}], "agreement": {"margin": 0.03, "all methods but RPBE": {"on_each_member's_sign": {"agree": 7, "disagree": 0}, "on_each_pair's_order": {"agree": 19, "disagree": 0, "too_close_to_tell": 2}}, "all methods": {"on_each_member's_sign": {"agree": 7, "disagree": 0}, "on_each_pair's_order": {"agree": 19, "disagree": 0, "too_close_to_tell": 2}}, "HSE06-D3(BJ) against r²SCAN+rVV10": {"on_each_member's_sign": {"agree": 7, "disagree": 0}, "on_each_pair's_order": {"agree": 19, "disagree": 0, "too_close_to_tell": 2}, "mean_difference": -0.03, "mean_absolute_difference_as_percent_of_the_mean_size": 2.1, "mean_absolute_difference_in_changes_between_members_as_percent_of_their_mean_size": 5.6}, "rev-vdW-DF2 against r²SCAN+rVV10": {"on_each_member's_sign": {"agree": 7, "disagree": 0}, "on_each_pair's_order": {"agree": 19, "disagree": 0, "too_close_to_tell": 2}, "mean_difference": -0.0157, "mean_absolute_difference_as_percent_of_the_mean_size": 1.7, "mean_absolute_difference_in_changes_between_members_as_percent_of_their_mean_size": 6.0}, "ωB97M-V against r²SCAN+rVV10": {"on_each_member's_sign": {"agree": 7, "disagree": 0}, "on_each_pair's_order": {"agree": 20, "disagree": 0, "too_close_to_tell": 1}, "mean_difference": 0.0129, "mean_absolute_difference_as_percent_of_the_mean_size": 1.3, "mean_absolute_difference_in_changes_between_members_as_percent_of_their_mean_size": 7.6}, "RPBE against r²SCAN+rVV10": {"on_each_member's_sign": {"agree": 7, "disagree": 0}, "on_each_pair's_order": {"agree": 19, "disagree": 0, "too_close_to_tell": 2}, "mean_difference": 0.124, "mean_absolute_difference_as_percent_of_the_mean_size": 8.9, "mean_absolute_difference_in_changes_between_members_as_percent_of_their_mean_size": 9.4}}}]}